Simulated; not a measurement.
{"formula": "Fe2NiP", "space_group": "I-4", "property": "magnetocrystalline anisotropy and orbital moments", "method": {"name": "r²SCAN with spin–orbit coupling, in the projected form, by second variation, summed by tetrahedra, without the spins' canting", "program": "dft", "known_error": "On 20 ferromagnetic metals in our tests, given their measured structures and orders, it had the measured easy direction for 16 and the anisotropy constant within a factor of two for 10, but another order can reverse its sign. r²SCAN has no unique form for spins that can tilt. On 60 random magnets with small cells, in the DFT code but with smearing, older PAW data and coarser k-meshes, the spin–orbit part in its multicollinear form, which we trust less, differed from the projected form's by a median of 21%, and had the other sign for 6."}, "notes": ["The anisotropy field is 2K/M, the magnetic hardness is √(K/μ₀M²), and the bound on the energy product is for a coercivity as large as that field.", "The anisotropy is for 0 K, and includes the dipolar energy. We haven't tested the orbital moments against measurements.", "An element's sites are numbered as they come in the structure.", "The remaining notes are on the crystal's structure and ground state.", "r²SCAN puts the magnetic metals Cr, Fe and Co too low in energy beside many of their compounds, so one that has been made can seem unstable, most of all where that element is among its competing phases.", "r²SCAN can give a metal moments that are too large, or that the real one lacks, and can choose the wrong order."], "structure": {"cell": {"a": 8.988, "c": 4.404}, "sites": [["Fe", "8g", 0.0304, 0.1411, 0.2336], ["Fe", "8g", 0.0759, 0.6093, 0.0271], ["Ni", "8g", 0.1718, 0.7206, 0.5092], ["P", "8g", 0.0471, 0.2087, 0.7335]], "relaxed_in": "r²SCAN", "starting_structure": "a calculated one from the Materials Project"}, "values": {"anisotropy_constant_MJ_per_m3": 0.22, "anisotropy_energy_meV_per_magnetic_atom": 0.03, "easy_axis": "c", "direction_is_clear_of_the_k_point_error": true, "anisotropy_field_T": 0.44, "magnetic_hardness_parameter": 0.42, "bound_on_the_energy_product_kJ_per_m3": 286, "spin_magnetisation_T": 1.26, "orbital_moments_μB": {"spins along c": {"Fe1": 0.056, "Fe2": 0.047, "Ni": 0.007}, "spins along a": {"Fe1": 0.037, "Fe2": 0.049, "Ni": 0.011}}}, "ground_state": {"method": "r²SCAN", "program": "dft", "energy_above_hull_meV_per_atom": 19, "magnetic_order": "ferromagnetic"}, "notes_on_the_results": {"notes": ["Spin–orbit coupling is added to the collinear state by second variation. In r²SCAN the spin moments within atomic spheres are Fe1 2.05, Fe2 2.71, Ni 0.27, P −0.06 μB.", "The easy axis is c. Spins at right angles to it, along a, cost 0.0304 meV per magnetic atom more, so K = 0.219 MJ/m³, to within about 0.042 from the k-points and how they are summed.", "In meV per magnetic atom, the energy along a less that along c is made of +0.0274 from spin–orbit coupling in second variation with smearing, +0.0024 from removing the smearing and +0.0006 from the dipolar fields between the atoms (without a sample's shape). Half the change in each element's spin–orbit energy is Fe +0.0625, Ni −0.0391, P +0.0026. That splits what two elements cause together equally between them, and would add up to the first part if second order were exact.", "Orbital moments are means over a site's atoms, projected on orthogonalised (Löwdin) atomic orbitals, in second variation, and positive where parallel to the atom's spin.", "The dipolar part is summed over the spin density of the run without spin–orbit coupling. It leaves out each atom's field on itself, taking an atom to be all the points that lie nearest to it. With touching spheres as the atoms, it would be +0.0004 meV per magnetic atom, in place of +0.0006.", "In its projected form, r²SCAN sees the spin density only along the direction that is being tested, so a tilt of the spins away from that direction has no exchange field. Symmetry lets the spins cant when they lie along some of these directions. The projected form leaves out the energy of that canting, which can exceed the whole anisotropy, and reverse its sign.", "The finest k-mesh has 2,592 points. The directions' energies are summed on it by tetrahedra, which have no smearing but converge more slowly with the k-mesh. The density, the spin and orbital moments and the elements' shares have a Gaussian smearing of 0.1 eV. The PAW data and the cutoff, of 561 eV, are the defaults of the DFT code."]}, "run_times": {"this_property": ["r²SCAN single point (16 atoms, 324 k-points, spin-polarised): 57 s on 8 vCPUs (Intel Xeon).", "NumPy and SciPy, dipolar sum over the spin density: 7 s on 8 vCPUs (Intel Xeon).", "r²SCAN single point with force-theorem magnetic anisotropy, continued from the converged state (16 atoms, 324 k-points, 2,592-point k-mesh for the non-self-consistent bands, spin-polarised): 10 min on 8 vCPUs (Intel Xeon).", "Together these used 91 vCPU-minutes."]}}